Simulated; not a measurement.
{"material": "amorphous Pr₁O₁.₂₉N₀.₁₄ on 4H-SiC", "family": "amorphous insulators on GaN and silicon carbide", "design": {"channel": "4H-SiC", "host": "Pr", "guest": null, "share": 0.2, "nitrogen": 0.1}, "what": "one periodic stack of amorphous Pr₁O₁.₂₉N₀.₁₄ and 4H-SiC(0001), with two interfaces", "formula": "Pr36C120H24N6O57Si120", "method": "Quenched from the melt with the learned potential PET-MAD, and partly relaxed in r²SCAN (our DFT code) with the channel's inner planes held. The barriers use this stack's line-up, HSE06 edges for the channel, and dielectric-dependent PBE0 edges for the vibrating glass. The channel is two mirrored halves, whose backs are capped with hydrogen and face each other across a gap.", "check_against_measurements": {"summary": "Barriers for holes were compared with 18 photoemission values from three groups, mostly of simple oxides on GaN. A change of insulator within one group's values was 0.63 eV off, against 1.03 eV for predicting no change, but among the metal oxides alone it was hardly better than predicting no change. Barriers for electrons failed the same check (1.6 eV off, no better than no change), and oxynitrides, the interface's own dipole and the other properties are unchecked.", "properties": {"barrier for holes": {"bar": "missed, with an error in a change of 0.63 eV, where 0.5 was allowed and predicting no change gives 1.03", "least_change_taken_as_resolved": "0.65 eV"}}, "failed": {"barrier for electrons": "an error in a change of 1.63 eV, against a bar of 0.50 and 1.60 for predicting no change"}}, "known_limit": "Against 12 measured cases on GaN and SiC, ten of this method's conduction edges were within about 0.8 eV, as often high as low. MgO's was about 3 eV too low, and that of an oxide of Al and Ti 1.5 eV too high. So a change in the barrier for electrons between insulators was no better than predicting none. Where our DFT code holds a lanthanide's 4f shell in the core, it uses pslibrary's PAW files with an added f projector. That projector was set by agreement with VASP, so a repeat in VASP isn't wholly independent.", "caveats": ["The learned potential treated Pr as La. DFT has Pr with its 4f shell in the core, so the edges leave out any 4f levels.", "By our own rule, a cell is partly crystallised if its cations' strongest Bragg peak is over half a perfect crystal's. Glassy ones have 0.15 to 0.4 of it, and some lie between.", "The hybrid's gaps of these glasses can miss those of real films by about 2 eV either way. Silica's is 9.9 eV against a measured 8.9 (Afanas'ev and Stesmans, 2000), and MgO's barriers on GaN are 2.3 eV for holes and 0.1 for electrons, against a measured 1.2 and 2.8 (Supardan and colleagues, 2019)."], "quench_ps": 13.8, "partly_crystallised": false, "strongest_bragg_peak_of_the_cations": 0.478, "barriers_ev": {"electrons": 0.155, "holes": 0.382}, "r2scan_gap_at_one_k_point_ev": 1.235, "largest_force_left_ev_angstrom": 0.797, "structure_from_learned_potential": {"lattice_angstrom": [[9.228, 5.328, 0.0], [-9.228, 5.328, 0.0], [0.0, 0.0, 47.708]], "sites_fractional": [["Si", 0.9974, 0.4928, 0.5745], ["Si", 0.1681, 0.8347, 0.5745], ["Si", 0.0035, 0.9996, 0.5747], ["Si", 0.1633, 0.33, 0.5688], ["Si", 0.3295, 0.6627, 0.5756], ["Si", 0.3344, 0.1714, 0.5754], ["Si", 0.4986, 0.498, 0.5726], ["Si", 0.6668, 0.8286, 0.5787], ["Si", 0.5004, 0.0011, 0.578], ["Si", 0.6661, 0.338, 0.575], ["Si", 0.8369, 0.6668, 0.5742], ["Si", 0.8323, 0.162, 0.5773], ["C", 0.1647, 0.6641, 0.5618], ["C", 0.336, 0.0031, 0.5625], ["C", 0.1676, 0.1649, 0.5601], ["C", 0.3324, 0.5001, 0.5602], ["C", 0.4993, 0.8324, 0.5638], ["C", 0.4995, 0.3328, 0.5605], ["C", 0.6674, 0.6656, 0.5617], ["C", 0.8327, 0.9971, 0.563], ["C", 0.6672, 0.1673, 0.5635], ["C", 0.8343, 0.4992, 0.561], ["C", 0.0016, 0.8335, 0.5609], ["C", 0.9946, 0.3272, 0.5606], ["Si", 0.1664, 0.6665, 0.522], ["Si", 0.3345, 0.0008, 0.5224], ["Si", 0.1668, 0.166, 0.521], ["Si", 0.3332, 0.5005, 0.5209], ["Si", 0.5002, 0.8337, 0.5231], ["Si", 0.5001, 0.3328, 0.5214], ["Si", 0.6671, 0.6673, 0.5221], ["Si", 0.8324, 0.9991, 0.5228], ["Si", 0.6666, 0.1663, 0.5229], ["Si", 0.8334, 0.4999, 0.5217], ["Si", 0.0001, 0.8333, 0.5216], ["Si", 0.9982, 0.3317, 0.5212], ["C", 0.1667, 0.5, 0.5086], ["C", 0.3333, 0.8333, 0.5086], ["C", 0.1667, 1.0, 0.5086], ["C", 0.3333, 0.3333, 0.5086], ["C", 0.5, 0.6667, 0.5086], ["C", 0.5, 0.1667, 0.5086], ["C", 0.6667, 0.5, 0.5086], ["C", 0.8333, 0.8333, 0.5086], ["C", 0.6667, 1.0, 0.5086], ["C", 0.8333, 0.3333, 0.5086], ["C", 0.0, 0.6667, 0.5086], ["C", 0.0, 0.1667, 0.5086], ["Si", 0.1667, 0.5, 0.4689], ["Si", 0.3333, 0.8333, 0.4689], ["Si", 0.1667, 1.0, 0.4689], ["Si", 0.3333, 0.3333, 0.4689], ["Si", 0.5, 0.6667, 0.4689], ["Si", 0.5, 0.1667, 0.4689], ["Si", 0.6667, 0.5, 0.4689], ["Si", 0.8333, 0.8333, 0.4689], ["Si", 0.6667, 1.0, 0.4689], ["Si", 0.8333, 0.3333, 0.4689], ["Si", 0.0, 0.6667, 0.4689], ["Si", 0.0, 0.1667, 0.4689], ["C", 0.1667, 0.6667, 0.4556], ["C", 0.3333, 0.0, 0.4556], ["C", 0.1667, 0.1667, 0.4556], ["C", 0.3333, 0.5, 0.4556], ["C", 0.5, 0.8333, 0.4556], ["C", 0.5, 0.3333, 0.4556], ["C", 0.6667, 0.6667, 0.4556], ["C", 0.8333, 0.0, 0.4556], ["C", 0.6667, 0.1667, 0.4556], ["C", 0.8333, 0.5, 0.4556], ["C", 0.0, 0.8333, 0.4556], ["C", 0.0, 0.3333, 0.4556], ["Si", 0.1667, 0.6667, 0.4161], ["Si", 0.3333, 0.0, 0.4161], ["Si", 0.1667, 0.1667, 0.4161], ["Si", 0.3333, 0.5, 0.4161], ["Si", 0.5, 0.8333, 0.4161], ["Si", 0.5, 0.3333, 0.4161], ["Si", 0.6667, 0.6667, 0.4161], ["Si", 0.8333, 0.0, 0.4161], ["Si", 0.6667, 0.1667, 0.4161], ["Si", 0.8333, 0.5, 0.4161], ["Si", 0.0, 0.8333, 0.4161], ["Si", 0.0, 0.3333, 0.4161], ["C", 1.0, 0.5, 0.403], ["C", 0.1667, 0.8333, 0.403], ["C", 0.0, 0.0, 0.403], ["C", 0.1667, 0.3333, 0.403], ["C", 0.3333, 0.6667, 0.403], ["C", 0.3333, 0.1667, 0.403], ["C", 0.5, 0.5, 0.403], ["C", 0.6667, 0.8333, 0.403], ["C", 0.5, 1.0, 0.403], ["C", 0.6667, 0.3333, 0.403], ["C", 0.8333, 0.6667, 0.403], ["C", 0.8333, 0.1667, 0.403], ["Si", 1.0, 0.5, 0.3633], ["Si", 0.1667, 0.8333, 0.3633], ["Si", 0.0, 0.0, 0.3633], ["Si", 0.1667, 0.3333, 0.3633], ["Si", 0.3333, 0.6667, 0.3633], ["Si", 0.3333, 0.1667, 0.3633], ["Si", 0.5, 0.5, 0.3633], ["Si", 0.6667, 0.8333, 0.3633], ["Si", 0.5, 1.0, 0.3633], ["Si", 0.6667, 0.3333, 0.3633], ["Si", 0.8333, 0.6667, 0.3633], ["Si", 0.8333, 0.1667, 0.3633], ["C", 0.1667, 0.6667, 0.3501], ["C", 0.3333, 0.0, 0.3501], ["C", 0.1667, 0.1667, 0.3501], ["C", 0.3333, 0.5, 0.3501], ["C", 0.5, 0.8333, 0.3501], ["C", 0.5, 0.3333, 0.3501], ["C", 0.6667, 0.6667, 0.3501], ["C", 0.8333, 0.0, 0.3501], ["C", 0.6667, 0.1667, 0.3501], ["C", 0.8333, 0.5, 0.3501], ["C", 0.0, 0.8333, 0.3501], ["C", 0.0, 0.3333, 0.3501], ["H", 0.1667, 0.6667, 0.3277], ["H", 0.3333, 0.0, 0.3277], ["H", 0.1667, 0.1667, 0.3277], ["H", 0.3333, 0.5, 0.3277], ["H", 0.5, 0.8333, 0.3277], ["H", 0.5, 0.3333, 0.3277], ["H", 0.6667, 0.6667, 0.3277], ["H", 0.8333, 0.0, 0.3277], ["H", 0.6667, 0.1667, 0.3277], ["H", 0.8333, 0.5, 0.3277], ["H", 0.0, 0.8333, 0.3277], ["H", 0.0, 0.3333, 0.3277], ["Si", 0.9993, 0.5049, 0.9997], ["Si", 0.1672, 0.8395, 0.9989], ["Si", 0.0012, 0.0022, 0.9989], ["Si", 0.1797, 0.3355, 0.9994], ["Si", 0.3315, 0.6706, 0.9995], ["Si", 0.3302, 0.1635, 0.0087], ["Si", 0.4994, 0.5049, 0.0069], ["Si", 0.6661, 0.839, 0.9955], ["Si", 0.5061, 0.0053, 0.9987], ["Si", 0.6661, 0.3342, 0.9987], ["Si", 0.836, 0.668, 0.9976], ["Si", 0.8429, 0.1766, 0.9992], ["C", 0.1663, 0.6719, 0.0129], ["C", 0.3375, 1.0, 0.014], ["C", 0.1647, 0.1657, 0.0149], ["C", 0.3351, 0.506, 0.0145], ["C", 0.5016, 0.8361, 0.012], ["C", 0.4991, 0.3357, 0.0134], ["C", 0.6692, 0.6716, 0.0111], ["C", 0.8331, 0.0021, 0.0115], ["C", 0.6707, 0.1714, 0.0126], ["C", 0.8303, 0.5007, 0.0127], ["C", 0.9991, 0.8345, 0.0126], ["C", 0.0103, 0.3406, 0.0126], ["Si", 0.1663, 0.6677, 0.0524], ["Si", 0.3337, 0.9988, 0.0536], ["Si", 0.165, 0.166, 0.054], ["Si", 0.3328, 0.5014, 0.0538], ["Si", 0.5011, 0.8344, 0.0519], ["Si", 0.5004, 0.3337, 0.0541], ["Si", 0.6679, 0.669, 0.0525], ["Si", 0.8325, 0.0, 0.0517], ["Si", 0.6681, 0.1675, 0.0522], ["Si", 0.8333, 0.5001, 0.0523], ["Si", 0.9996, 0.8328, 0.0522], ["Si", 0.0019, 0.3346, 0.0522], ["C", 0.1667, 0.5, 0.0659], ["C", 0.3333, 0.8333, 0.0659], ["C", 0.1667, 1.0, 0.0659], ["C", 0.3333, 0.3333, 0.0659], ["C", 0.5, 0.6667, 0.0659], ["C", 0.5, 0.1667, 0.0659], ["C", 0.6667, 0.5, 0.0659], ["C", 0.8333, 0.8333, 0.0659], ["C", 0.6667, 1.0, 0.0659], ["C", 0.8333, 0.3333, 0.0659], ["C", 0.0, 0.6667, 0.0659], ["C", 0.0, 0.1667, 0.0659], ["Si", 0.1667, 0.5, 0.1056], ["Si", 0.3333, 0.8333, 0.1056], ["Si", 0.1667, 1.0, 0.1056], ["Si", 0.3333, 0.3333, 0.1056], ["Si", 0.5, 0.6667, 0.1056], ["Si", 0.5, 0.1667, 0.1056], ["Si", 0.6667, 0.5, 0.1056], ["Si", 0.8333, 0.8333, 0.1056], ["Si", 0.6667, 1.0, 0.1056], ["Si", 0.8333, 0.3333, 0.1056], ["Si", 0.0, 0.6667, 0.1056], ["Si", 0.0, 0.1667, 0.1056], ["C", 0.1667, 0.6667, 0.1188], ["C", 0.3333, 0.0, 0.1188], ["C", 0.1667, 0.1667, 0.1188], ["C", 0.3333, 0.5, 0.1188], ["C", 0.5, 0.8333, 0.1188], ["C", 0.5, 0.3333, 0.1188], ["C", 0.6667, 0.6667, 0.1188], ["C", 0.8333, 0.0, 0.1188], ["C", 0.6667, 0.1667, 0.1188], ["C", 0.8333, 0.5, 0.1188], ["C", 0.0, 0.8333, 0.1188], ["C", 0.0, 0.3333, 0.1188], ["Si", 0.1667, 0.6667, 0.1583], ["Si", 0.3333, 0.0, 0.1583], ["Si", 0.1667, 0.1667, 0.1583], ["Si", 0.3333, 0.5, 0.1583], ["Si", 0.5, 0.8333, 0.1583], ["Si", 0.5, 0.3333, 0.1583], ["Si", 0.6667, 0.6667, 0.1583], ["Si", 0.8333, 0.0, 0.1583], ["Si", 0.6667, 0.1667, 0.1583], ["Si", 0.8333, 0.5, 0.1583], ["Si", 0.0, 0.8333, 0.1583], ["Si", 0.0, 0.3333, 0.1583], ["C", 1.0, 0.5, 0.1714], ["C", 0.1667, 0.8333, 0.1714], ["C", 0.0, 0.0, 0.1714], ["C", 0.1667, 0.3333, 0.1714], ["C", 0.3333, 0.6667, 0.1714], ["C", 0.3333, 0.1667, 0.1714], ["C", 0.5, 0.5, 0.1714], ["C", 0.6667, 0.8333, 0.1714], ["C", 0.5, 1.0, 0.1714], ["C", 0.6667, 0.3333, 0.1714], ["C", 0.8333, 0.6667, 0.1714], ["C", 0.8333, 0.1667, 0.1714], ["Si", 1.0, 0.5, 0.2111], ["Si", 0.1667, 0.8333, 0.2111], ["Si", 0.0, 0.0, 0.2111], ["Si", 0.1667, 0.3333, 0.2111], ["Si", 0.3333, 0.6667, 0.2111], ["Si", 0.3333, 0.1667, 0.2111], ["Si", 0.5, 0.5, 0.2111], ["Si", 0.6667, 0.8333, 0.2111], ["Si", 0.5, 1.0, 0.2111], ["Si", 0.6667, 0.3333, 0.2111], ["Si", 0.8333, 0.6667, 0.2111], ["Si", 0.8333, 0.1667, 0.2111], ["C", 0.1667, 0.6667, 0.2243], ["C", 0.3333, 0.0, 0.2243], ["C", 0.1667, 0.1667, 0.2243], ["C", 0.3333, 0.5, 0.2243], ["C", 0.5, 0.8333, 0.2243], ["C", 0.5, 0.3333, 0.2243], ["C", 0.6667, 0.6667, 0.2243], ["C", 0.8333, 0.0, 0.2243], ["C", 0.6667, 0.1667, 0.2243], ["C", 0.8333, 0.5, 0.2243], ["C", 0.0, 0.8333, 0.2243], ["C", 0.0, 0.3333, 0.2243], ["H", 0.1667, 0.6667, 0.2468], ["H", 0.3333, 0.0, 0.2468], ["H", 0.1667, 0.1667, 0.2468], ["H", 0.3333, 0.5, 0.2468], ["H", 0.5, 0.8333, 0.2468], ["H", 0.5, 0.3333, 0.2468], ["H", 0.6667, 0.6667, 0.2468], ["H", 0.8333, 0.0, 0.2468], ["H", 0.6667, 0.1667, 0.2468], ["H", 0.8333, 0.5, 0.2468], ["H", 0.0, 0.8333, 0.2468], ["H", 0.0, 0.3333, 0.2468], ["Pr", 0.3958, 0.3472, 0.7837], ["O", 0.5028, 0.0072, 0.6129], ["Pr", 0.1121, 0.4332, 0.9393], ["O", 0.5595, 0.8938, 0.7988], ["O", 0.2112, 0.0639, 0.7887], ["Pr", 0.3346, 0.8362, 0.9329], ["O", 0.4168, 0.5441, 0.6617], ["O", 0.6362, 0.3302, 0.9654], ["O", 0.1505, 0.1902, 0.6614], ["Pr", 0.0156, 0.6419, 0.6382], ["O", 0.6609, 0.3559, 0.6091], ["O", 0.7853, 0.6667, 0.904], ["O", 0.2519, 0.7923, 0.6617], ["O", 0.3161, 0.6378, 0.6098], ["O", 0.8532, 0.1761, 0.6915], ["O", 0.0241, 0.0183, 0.9658], ["Pr", 0.4528, 0.1693, 0.8778], ["Pr", 0.4686, 0.7962, 0.6433], ["Pr", 0.8702, 0.5547, 0.7816], ["O", 0.5769, 0.0423, 0.7439], ["O", 0.1711, 0.8394, 0.6084], ["O", 0.4279, 0.7705, 0.7178], ["O", 0.9917, 0.4695, 0.6081], ["Pr", 0.539, 0.8943, 0.85], ["Pr", 0.9989, 0.0839, 0.8076], ["O", 0.8932, 0.0162, 0.9068], ["O", 0.1496, 0.715, 0.7855], ["O", 0.277, 0.9406, 0.7316], ["Pr", 0.8394, 0.7216, 0.6979], ["O", 0.9173, 0.802, 0.7938], ["O", 0.7219, 0.348, 0.7498], ["Pr", 0.7255, 0.1444, 0.7831], ["Pr", 0.2434, 0.016, 0.644], ["O", 0.4907, 0.136, 0.6736], ["Pr", 0.7151, 0.9546, 0.7182], ["O", 0.8457, 0.6653, 0.6083], ["Pr", 0.0678, 0.9178, 0.7534], ["O", 0.5144, 0.4143, 0.9197], ["O", 0.801, 0.0956, 0.8366], ["Pr", 0.876, 0.3976, 0.7112], ["O", 0.9887, 0.5105, 0.9659], ["Pr", 0.7807, 0.4727, 0.9275], ["N", 0.6676, 0.8171, 0.6145], ["Pr", 0.3532, 0.2341, 0.9465], ["Pr", 0.6529, 0.5974, 0.6385], ["N", 0.3953, 0.5782, 0.7715], ["O", 0.3178, 0.6572, 0.9659], ["O", 0.0285, 0.0128, 0.6083], ["Pr", 0.182, 0.5144, 0.8083], ["O", 0.59, 0.7109, 0.8681], ["Pr", 0.1394, 0.6087, 0.8768], ["Pr", 0.8419, 0.3168, 0.8528], ["O", 0.1335, 0.4703, 0.7112], ["O", 0.643, 0.5231, 0.8021], ["Pr", 0.3847, 0.822, 0.7653], ["Pr", 0.6665, 0.749, 0.7825], ["O", 0.834, 0.6679, 0.9637], ["O", 0.9708, 0.6647, 0.7319], ["O", 0.0566, 0.9886, 0.8482], ["O", 0.6964, 0.8171, 0.6743], ["O", 0.6744, 0.3863, 0.8696], ["O", 0.8977, 0.3412, 0.9068], ["Pr", 0.4751, 0.1643, 0.7203], ["N", 0.8117, 0.4954, 0.6734], ["Pr", 0.8794, 0.9928, 0.643], ["O", 0.2078, 0.3128, 0.8091], ["N", 0.8442, 0.0292, 0.7671], ["O", 0.506, 0.011, 0.9649], ["N", 0.2304, 0.3408, 0.9655], ["O", 0.968, 0.977, 0.7145], ["O", 0.3288, 0.1902, 0.6093], ["Pr", 0.755, 0.6235, 0.8548], ["O", 0.9936, 0.8412, 0.6608], ["Pr", 0.1727, 0.8752, 0.8239], ["O", 0.9642, 0.6147, 0.8448], ["Pr", 0.2001, 0.7257, 0.7057], ["O", 0.3083, 0.6093, 0.9099], ["Pr", 0.5503, 0.6449, 0.9147], ["O", 0.8605, 0.2004, 0.9657], ["O", 0.6698, 0.7085, 0.7344], ["O", 0.2308, 0.1157, 0.9065], ["Pr", 0.6889, 0.2312, 0.6423], ["Pr", 0.4222, 0.5542, 0.7207], ["O", 0.6614, 0.839, 0.9613], ["Pr", 0.731, 0.0707, 0.9283], ["O", 0.4793, 0.4862, 0.6067], ["Pr", 0.9881, 0.863, 0.9292], ["O", 0.2897, 0.7219, 0.8399], ["O", 0.0983, 0.7278, 0.9127], ["O", 0.8356, 0.1607, 0.612], ["N", 0.5228, 0.0115, 0.8976], ["O", 0.0833, 0.3831, 0.857], ["Pr", 0.0665, 0.1555, 0.878], ["O", 0.1821, 0.8682, 0.9655], ["Pr", 0.0987, 0.2202, 0.7054], ["Pr", 0.2569, 0.3841, 0.63], ["O", 0.3405, 0.2942, 0.7322], ["O", 0.9178, 0.3809, 0.8026], ["O", 0.4161, 0.0397, 0.8391]]}, "structure_after_r2scan": {"lattice_angstrom": [[9.228, 5.328, 0.0], [-9.228, 5.328, 0.0], [0.0, 0.0, 47.708]], "sites_fractional": [["Si", 0.9978, 0.4929, 0.5743], ["Si", 0.1674, 0.8343, 0.5744], ["Si", 0.0012, 0.9981, 0.5749], ["Si", 0.1634, 0.3288, 0.5642], ["Si", 0.3282, 0.6615, 0.5759], ["Si", 0.3356, 0.1702, 0.5754], ["Si", 0.5002, 0.4958, 0.5726], ["Si", 0.6666, 0.8272, 0.579], ["Si", 0.4994, 0.9985, 0.5782], ["Si", 0.6664, 0.3363, 0.575], ["Si", 0.8371, 0.6651, 0.5739], ["Si", 0.8311, 0.159, 0.5776], ["C", 0.1648, 0.6637, 0.5618], ["C", 0.3357, 0.002, 0.5626], ["C", 0.1674, 0.164, 0.5603], ["C", 0.332, 0.4982, 0.5605], ["C", 0.4986, 0.8302, 0.564], ["C", 0.4998, 0.3312, 0.5604], ["C", 0.6672, 0.6644, 0.5618], ["C", 0.8316, 0.9956, 0.5629], ["C", 0.667, 0.1655, 0.5637], ["C", 0.8344, 0.4975, 0.5608], ["C", 0.0012, 0.8333, 0.5608], ["C", 0.995, 0.3259, 0.5609], ["Si", 0.1664, 0.667, 0.5222], ["Si", 0.3349, 0.0008, 0.5226], ["Si", 0.1668, 0.1652, 0.5205], ["Si", 0.3339, 0.5008, 0.5204], ["Si", 0.4999, 0.8335, 0.5233], ["Si", 0.5006, 0.3325, 0.5215], ["Si", 0.6675, 0.667, 0.5222], ["Si", 0.8317, 0.9982, 0.5229], ["Si", 0.6663, 0.1656, 0.5231], ["Si", 0.8335, 0.4999, 0.5218], ["Si", 0.9997, 0.8331, 0.5218], ["Si", 0.9976, 0.3314, 0.5207], ["C", 0.1667, 0.5, 0.5086], ["C", 0.3333, 0.8333, 0.5086], ["C", 0.1667, 1.0, 0.5086], ["C", 0.3333, 0.3333, 0.5086], ["C", 0.5, 0.6667, 0.5086], ["C", 0.5, 0.1667, 0.5086], ["C", 0.6667, 0.5, 0.5086], ["C", 0.8333, 0.8333, 0.5086], ["C", 0.6667, 1.0, 0.5086], ["C", 0.8333, 0.3333, 0.5086], ["C", 0.0, 0.6667, 0.5086], ["C", 0.0, 0.1667, 0.5086], ["Si", 0.1667, 0.5, 0.4689], ["Si", 0.3333, 0.8333, 0.4689], ["Si", 0.1667, 1.0, 0.4689], ["Si", 0.3333, 0.3333, 0.4689], ["Si", 0.5, 0.6667, 0.4689], ["Si", 0.5, 0.1667, 0.4689], ["Si", 0.6667, 0.5, 0.4689], ["Si", 0.8333, 0.8333, 0.4689], ["Si", 0.6667, 1.0, 0.4689], ["Si", 0.8333, 0.3333, 0.4689], ["Si", 0.0, 0.6667, 0.4689], ["Si", 0.0, 0.1667, 0.4689], ["C", 0.1667, 0.6667, 0.4556], ["C", 0.3333, 0.0, 0.4556], ["C", 0.1667, 0.1667, 0.4556], ["C", 0.3333, 0.5, 0.4556], ["C", 0.5, 0.8333, 0.4556], ["C", 0.5, 0.3333, 0.4556], ["C", 0.6667, 0.6667, 0.4556], ["C", 0.8333, 0.0, 0.4556], ["C", 0.6667, 0.1667, 0.4556], ["C", 0.8333, 0.5, 0.4556], ["C", 0.0, 0.8333, 0.4556], ["C", 0.0, 0.3333, 0.4556], ["Si", 0.1667, 0.6667, 0.4161], ["Si", 0.3333, 0.0, 0.4161], ["Si", 0.1667, 0.1667, 0.4161], ["Si", 0.3333, 0.5, 0.4161], ["Si", 0.5, 0.8333, 0.4161], ["Si", 0.5, 0.3333, 0.4161], ["Si", 0.6667, 0.6667, 0.4161], ["Si", 0.8333, 0.0, 0.4161], ["Si", 0.6667, 0.1667, 0.4161], ["Si", 0.8333, 0.5, 0.4161], ["Si", 0.0, 0.8333, 0.4161], ["Si", 0.0, 0.3333, 0.4161], ["C", 1.0, 0.5, 0.403], ["C", 0.1667, 0.8333, 0.403], ["C", 0.0, 0.0, 0.403], ["C", 0.1667, 0.3333, 0.403], ["C", 0.3333, 0.6667, 0.403], ["C", 0.3333, 0.1667, 0.403], ["C", 0.5, 0.5, 0.403], ["C", 0.6667, 0.8333, 0.403], ["C", 0.5, 1.0, 0.403], ["C", 0.6667, 0.3333, 0.403], ["C", 0.8333, 0.6667, 0.403], ["C", 0.8333, 0.1667, 0.403], ["Si", 1.0, 0.5, 0.3633], ["Si", 0.1667, 0.8333, 0.3633], ["Si", 0.0, 0.0, 0.3633], ["Si", 0.1667, 0.3333, 0.3633], ["Si", 0.3333, 0.6667, 0.3633], ["Si", 0.3333, 0.1667, 0.3633], ["Si", 0.5, 0.5, 0.3633], ["Si", 0.6667, 0.8333, 0.3633], ["Si", 0.5, 1.0, 0.3633], ["Si", 0.6667, 0.3333, 0.3633], ["Si", 0.8333, 0.6667, 0.3633], ["Si", 0.8333, 0.1667, 0.3633], ["C", 0.1667, 0.6667, 0.3501], ["C", 0.3333, 0.0, 0.3501], ["C", 0.1667, 0.1667, 0.3501], ["C", 0.3333, 0.5, 0.3501], ["C", 0.5, 0.8333, 0.3501], ["C", 0.5, 0.3333, 0.3501], ["C", 0.6667, 0.6667, 0.3501], ["C", 0.8333, 0.0, 0.3501], ["C", 0.6667, 0.1667, 0.3501], ["C", 0.8333, 0.5, 0.3501], ["C", 0.0, 0.8333, 0.3501], ["C", 0.0, 0.3333, 0.3501], ["H", 0.1667, 0.6667, 0.3277], ["H", 0.3333, 0.0, 0.3277], ["H", 0.1667, 0.1667, 0.3277], ["H", 0.3333, 0.5, 0.3277], ["H", 0.5, 0.8333, 0.3277], ["H", 0.5, 0.3333, 0.3277], ["H", 0.6667, 0.6667, 0.3277], ["H", 0.8333, 0.0, 0.3277], ["H", 0.6667, 0.1667, 0.3277], ["H", 0.8333, 0.5, 0.3277], ["H", 0.0, 0.8333, 0.3277], ["H", 0.0, 0.3333, 0.3277], ["Si", 0.9996, 0.5046, 0.999], ["Si", 0.1642, 0.8366, 0.9983], ["Si", 0.9991, 0.0006, 0.9983], ["Si", 0.1887, 0.3373, 0.0015], ["Si", 0.3273, 0.6672, 0.0006], ["Si", 0.3274, 0.1636, 0.0098], ["Si", 0.4768, 0.4887, 0.0006], ["Si", 0.6611, 0.8323, 0.9951], ["Si", 0.5041, 0.0063, 0.9982], ["Si", 0.6662, 0.334, 0.9992], ["Si", 0.8325, 0.6663, 0.9965], ["Si", 0.8406, 0.1744, 0.9983], ["C", 0.1636, 0.671, 0.0131], ["C", 0.3341, 1.0, 0.0132], ["C", 0.1608, 0.1623, 0.0156], ["C", 0.3322, 0.5082, 0.0166], ["C", 0.4991, 0.8358, 0.0113], ["C", 0.4971, 0.3325, 0.0136], ["C", 0.6585, 0.6613, 0.0087], ["C", 0.8301, 0.9992, 0.0107], ["C", 0.6704, 0.1704, 0.0124], ["C", 0.8311, 0.5007, 0.0123], ["C", 0.9964, 0.8331, 0.0121], ["C", 0.0103, 0.3385, 0.0114], ["Si", 0.1653, 0.6673, 0.0523], ["Si", 0.3333, 0.9988, 0.0535], ["Si", 0.1637, 0.1649, 0.0544], ["Si", 0.3336, 0.5025, 0.0544], ["Si", 0.5009, 0.8342, 0.0516], ["Si", 0.5006, 0.3344, 0.0539], ["Si", 0.6646, 0.6657, 0.0512], ["Si", 0.8317, 0.999, 0.0513], ["Si", 0.6682, 0.1671, 0.0521], ["Si", 0.8336, 0.5004, 0.052], ["Si", 0.9986, 0.8322, 0.0517], ["Si", 0.0028, 0.3347, 0.0519], ["C", 0.1667, 0.5, 0.0659], ["C", 0.3333, 0.8333, 0.0659], ["C", 0.1667, 1.0, 0.0659], ["C", 0.3333, 0.3333, 0.0659], ["C", 0.5, 0.6667, 0.0659], ["C", 0.5, 0.1667, 0.0659], ["C", 0.6667, 0.5, 0.0659], ["C", 0.8333, 0.8333, 0.0659], ["C", 0.6667, 1.0, 0.0659], ["C", 0.8333, 0.3333, 0.0659], ["C", 0.0, 0.6667, 0.0659], ["C", 0.0, 0.1667, 0.0659], ["Si", 0.1667, 0.5, 0.1056], ["Si", 0.3333, 0.8333, 0.1056], ["Si", 0.1667, 1.0, 0.1056], ["Si", 0.3333, 0.3333, 0.1056], ["Si", 0.5, 0.6667, 0.1056], ["Si", 0.5, 0.1667, 0.1056], ["Si", 0.6667, 0.5, 0.1056], ["Si", 0.8333, 0.8333, 0.1056], ["Si", 0.6667, 1.0, 0.1056], ["Si", 0.8333, 0.3333, 0.1056], ["Si", 0.0, 0.6667, 0.1056], ["Si", 0.0, 0.1667, 0.1056], ["C", 0.1667, 0.6667, 0.1188], ["C", 0.3333, 0.0, 0.1188], ["C", 0.1667, 0.1667, 0.1188], ["C", 0.3333, 0.5, 0.1188], ["C", 0.5, 0.8333, 0.1188], ["C", 0.5, 0.3333, 0.1188], ["C", 0.6667, 0.6667, 0.1188], ["C", 0.8333, 0.0, 0.1188], ["C", 0.6667, 0.1667, 0.1188], ["C", 0.8333, 0.5, 0.1188], ["C", 0.0, 0.8333, 0.1188], ["C", 0.0, 0.3333, 0.1188], ["Si", 0.1667, 0.6667, 0.1583], ["Si", 0.3333, 0.0, 0.1583], ["Si", 0.1667, 0.1667, 0.1583], ["Si", 0.3333, 0.5, 0.1583], ["Si", 0.5, 0.8333, 0.1583], ["Si", 0.5, 0.3333, 0.1583], ["Si", 0.6667, 0.6667, 0.1583], ["Si", 0.8333, 0.0, 0.1583], ["Si", 0.6667, 0.1667, 0.1583], ["Si", 0.8333, 0.5, 0.1583], ["Si", 0.0, 0.8333, 0.1583], ["Si", 0.0, 0.3333, 0.1583], ["C", 1.0, 0.5, 0.1714], ["C", 0.1667, 0.8333, 0.1714], ["C", 0.0, 0.0, 0.1714], ["C", 0.1667, 0.3333, 0.1714], ["C", 0.3333, 0.6667, 0.1714], ["C", 0.3333, 0.1667, 0.1714], ["C", 0.5, 0.5, 0.1714], ["C", 0.6667, 0.8333, 0.1714], ["C", 0.5, 1.0, 0.1714], ["C", 0.6667, 0.3333, 0.1714], ["C", 0.8333, 0.6667, 0.1714], ["C", 0.8333, 0.1667, 0.1714], ["Si", 1.0, 0.5, 0.2111], ["Si", 0.1667, 0.8333, 0.2111], ["Si", 0.0, 0.0, 0.2111], ["Si", 0.1667, 0.3333, 0.2111], ["Si", 0.3333, 0.6667, 0.2111], ["Si", 0.3333, 0.1667, 0.2111], ["Si", 0.5, 0.5, 0.2111], ["Si", 0.6667, 0.8333, 0.2111], ["Si", 0.5, 1.0, 0.2111], ["Si", 0.6667, 0.3333, 0.2111], ["Si", 0.8333, 0.6667, 0.2111], ["Si", 0.8333, 0.1667, 0.2111], ["C", 0.1667, 0.6667, 0.2243], ["C", 0.3333, 0.0, 0.2243], ["C", 0.1667, 0.1667, 0.2243], ["C", 0.3333, 0.5, 0.2243], ["C", 0.5, 0.8333, 0.2243], ["C", 0.5, 0.3333, 0.2243], ["C", 0.6667, 0.6667, 0.2243], ["C", 0.8333, 0.0, 0.2243], ["C", 0.6667, 0.1667, 0.2243], ["C", 0.8333, 0.5, 0.2243], ["C", 0.0, 0.8333, 0.2243], ["C", 0.0, 0.3333, 0.2243], ["H", 0.1667, 0.6667, 0.2468], ["H", 0.3333, 0.0, 0.2468], ["H", 0.1667, 0.1667, 0.2468], ["H", 0.3333, 0.5, 0.2468], ["H", 0.5, 0.8333, 0.2468], ["H", 0.5, 0.3333, 0.2468], ["H", 0.6667, 0.6667, 0.2468], ["H", 0.8333, 0.0, 0.2468], ["H", 0.6667, 0.1667, 0.2468], ["H", 0.8333, 0.5, 0.2468], ["H", 0.0, 0.8333, 0.2468], ["H", 0.0, 0.3333, 0.2468], ["Pr", 0.3943, 0.3325, 0.7816], ["O", 0.5004, 0.0011, 0.6131], ["Pr", 0.128, 0.4254, 0.9422], ["O", 0.5616, 0.8662, 0.7977], ["O", 0.2123, 0.0406, 0.7881], ["Pr", 0.3473, 0.8246, 0.9335], ["O", 0.413, 0.5326, 0.6613], ["O", 0.6427, 0.3344, 0.9656], ["O", 0.1574, 0.1808, 0.6612], ["Pr", 0.0157, 0.6396, 0.6374], ["O", 0.6601, 0.3527, 0.6089], ["O", 0.8078, 0.6634, 0.9031], ["O", 0.2442, 0.776, 0.6612], ["O", 0.314, 0.6308, 0.6098], ["O", 0.8498, 0.1487, 0.6884], ["O", 0.0246, 0.0222, 0.9652], ["Pr", 0.4681, 0.1391, 0.8785], ["Pr", 0.4659, 0.7853, 0.644], ["Pr", 0.8688, 0.5287, 0.7798], ["O", 0.5806, 0.0161, 0.7432], ["O", 0.1711, 0.838, 0.6083], ["O", 0.4335, 0.75, 0.7151], ["O", 0.9939, 0.4656, 0.6077], ["Pr", 0.5433, 0.8714, 0.8484], ["Pr", 0.0052, 0.0603, 0.8068], ["O", 0.9286, 0.0274, 0.9065], ["O", 0.1502, 0.6927, 0.7839], ["O", 0.2783, 0.913, 0.731], ["Pr", 0.8521, 0.7095, 0.6974], ["O", 0.9183, 0.777, 0.7936], ["O", 0.7196, 0.3245, 0.748], ["Pr", 0.7281, 0.1166, 0.7828], ["Pr", 0.2458, 0.0105, 0.6441], ["O", 0.4874, 0.1185, 0.6729], ["Pr", 0.7232, 0.9364, 0.7183], ["O", 0.8471, 0.6627, 0.6078], ["Pr", 0.0719, 0.8895, 0.7533], ["O", 0.5365, 0.4047, 0.9169], ["O", 0.7916, 0.0734, 0.8328], ["Pr", 0.8747, 0.3751, 0.7096], ["O", 0.9948, 0.5081, 0.9648], ["Pr", 0.8033, 0.475, 0.9289], ["N", 0.6682, 0.8157, 0.615], ["Pr", 0.3964, 0.2299, 0.9463], ["Pr", 0.6561, 0.599, 0.6381], ["N", 0.3987, 0.559, 0.7688], ["O", 0.3097, 0.6433, 0.9671], ["O", 0.0283, 0.0182, 0.6081], ["Pr", 0.179, 0.4939, 0.8087], ["O", 0.5979, 0.688, 0.8662], ["Pr", 0.1447, 0.5922, 0.8779], ["Pr", 0.8558, 0.2976, 0.8511], ["O", 0.125, 0.4428, 0.7096], ["O", 0.6453, 0.5031, 0.8015], ["Pr", 0.3866, 0.7925, 0.7639], ["Pr", 0.6703, 0.727, 0.7819], ["O", 0.843, 0.6703, 0.9624], ["O", 0.9723, 0.6365, 0.731], ["O", 0.0682, 0.9749, 0.8476], ["O", 0.6969, 0.7917, 0.6741], ["O", 0.6796, 0.3559, 0.8666], ["O", 0.9503, 0.3911, 0.9063], ["Pr", 0.4751, 0.1374, 0.7205], ["N", 0.8181, 0.4844, 0.6719], ["Pr", 0.8818, 0.9869, 0.6447], ["O", 0.2035, 0.291, 0.8071], ["N", 0.8524, 0.0101, 0.7657], ["O", 0.5008, 0.0183, 0.9644], ["N", 0.2968, 0.3587, 0.9705], ["O", 0.9775, 0.9583, 0.7144], ["O", 0.3274, 0.1888, 0.6092], ["Pr", 0.757, 0.5904, 0.853], ["O", 0.9927, 0.8382, 0.6587], ["Pr", 0.1723, 0.8475, 0.8239], ["O", 0.9754, 0.596, 0.8436], ["Pr", 0.2025, 0.6986, 0.7053], ["O", 0.3114, 0.5904, 0.9116], ["Pr", 0.5655, 0.6309, 0.9119], ["O", 0.859, 0.2006, 0.9646], ["O", 0.6807, 0.6902, 0.7336], ["O", 0.2617, 0.1137, 0.9067], ["Pr", 0.6904, 0.2257, 0.6416], ["Pr", 0.4396, 0.5406, 0.7189], ["O", 0.6543, 0.8328, 0.9602], ["Pr", 0.7469, 0.0397, 0.9297], ["O", 0.4798, 0.4848, 0.6064], ["Pr", 0.0106, 0.865, 0.9281], ["O", 0.2942, 0.6949, 0.8391], ["O", 0.1441, 0.7645, 0.9079], ["O", 0.8349, 0.1569, 0.6122], ["N", 0.5469, 0.9872, 0.8982], ["O", 0.0957, 0.3628, 0.856], ["Pr", 0.107, 0.1545, 0.8765], ["O", 0.1824, 0.8597, 0.9646], ["Pr", 0.107, 0.2053, 0.7061], ["Pr", 0.2611, 0.3766, 0.6297], ["O", 0.3448, 0.2758, 0.7307], ["O", 0.9157, 0.3589, 0.8021], ["O", 0.4134, 0.0064, 0.84]]}, "definitions": "The barrier for holes is the channel's valence edge less the insulator's, and that for electrons is the insulator's conduction edge less the channel's. By our own rule, the glass's valence edge passes over one filled level for every 20 anions, which in oxides usually puts it 0.2 to 0.7 eV under the highest, and with nitrogen can put it further. Its conduction edge passes over up to as many empty levels that are spread over fewer than ten atoms.", "run_times": ["r²SCAN and HSE06 on the channel's crystal in our DFT code (8 atoms): 8 s on 16 vCPUs (Intel Xeon).", "melt, quench and vibrations of the glass with PET-MAD, 6 runs (92 atoms): 1,546 to 1,641 s each on 4 vCPUs (AMD EPYC).", "r²SCAN relaxation of the glass in our DFT code, 6 runs (92 atoms): 495 to 976 s each on 16 vCPUs (Intel Xeon).", "levels of the glass in our DFT code, once with HSE06 and twice with dielectric-dependent PBE0, 6 runs (92 atoms): 332 to 508 s each on 16 vCPUs (AMD EPYC, Intel Xeon).", "melt and quench of the insulator on the channel with PET-MAD, 10 runs (267 atoms): 867 to 1,894 s each on 16 vCPUs (AMD EPYC, Intel Xeon).", "r²SCAN relaxation of the stack in our DFT code, 10 runs (363 atoms): 298 to 658 s each on 16 vCPUs (AMD EPYC, Intel Xeon)."]}